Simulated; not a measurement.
{"formula": "La2HfIn9", "space_group": "P4/mmm", "property": "optical response and colour of a metal", "method": {"name": "r²SCAN", "program": "dft", "known_error": "In our tests on 21 metals, its reflectance near 633 nm missed the measured one by 4 percentage points in the median, but by 19 to 28 in copper, TiN and AuAl₂, and in an earlier test by 38 in VN."}, "notes": ["The spectrum is that of independent particles, without local fields or spin–orbit coupling. The free electrons' damping isn't calculated, but taken as 0.1 eV. The transitions between bands are smeared by 0.1 eV, and their lifetimes, which would smooth peaks and dips, are left out.", "A reflectance is a flat surface's at normal incidence, and the colour is that of its mirror reflection in daylight. They and ε are means over polarisations. The film is free-standing and has that mean ε, and the sunlight is AM1.5G. The sphere is far smaller than the wavelength, and a value for a range is a mean over photon energy.", "r²SCAN misplaces the f levels of La, so the transitions from or to them are unreliable.", "The lowest plasmon is taken as the first energy at which ε₁ rises through zero with an ε₂ under 2, or under 5 if that zero is sharp. The strongest peak of energy loss can lie far higher. Over 8 eV ε₁ often grazes zero, so the plasmon can be many eV wide, and another zero could have counted. Its energy hasn't been tested against measurement."], "values": {"unscreened_plasma_energy_of_free_electrons_eV": 4.53, "least_unscreened_plasma_energy_over_polarisations_eV": 4.15, "polarisation_of_plasmon_and_onset": "across c", "lowest_plasmon_eV": 12.03, "interband_onset_eV": null, "reflectance_percent": {"450 nm": 65, "550 nm": 68, "633 nm": 69, "650 nm": 69}, "permittivity_at_633_nm": {"ε1": -14, "ε2": 24}, "interband_ε2": {"0.5 eV": 121, "0.75 eV": 49, "1 eV": 33, "1.25 eV": 35, "1.5 eV": 35, "2 eV": 22, "3 eV": 11, "5 eV": 8.7}, "plasmonic_quality_−ε1/ε2_at_633_nm": 0.58, "colour_CIELAB": {"L*": 86, "a*": -1, "b*": 3, "C*": 3}, "sunlight_absorbed_by_an_opaque_piece_percent": 30, "daylight_through_a_10_nm_film_percent": 19, "width_of_hyperbolic_range_eV": 0.0, "absorption_of_a_small_sphere_in_water_um2_per_um3": {"400 to 700 nm": 15, "700 to 1350 nm": 3.8}, "mean_interband_ε2_from_800_to_2500_nm": 47}, "structure": {"cell": {"a": 4.684, "c": 13.886}, "sites": [["La", "2g", 0, 0, 0.3236], ["Hf", "1a", 0, 0, 0], ["In", "1c", 0.5, 0.5, 0], ["In", "2e", 0, 0.5, 0.5], ["In", "2h", 0.5, 0.5, 0.33], ["In", "4i", 0, 0.5, 0.1524]], "relaxed_in": "r²SCAN", "starting_structure": "a calculated one, made by putting other elements into a structure from the Materials Project or the Crystallography Open Database and relaxing it with the learned potential PET-OMat"}, "ground_state": {"method": "r²SCAN", "program": "dft", "energy_above_hull_meV_per_atom": 32, "magnetic_order": "none"}, "notes_on_the_results": {"notes": ["The free electrons' plasma energy is 4.53 eV (4.7 across c and 4.2 along c). The plasmon is given for light polarised across c, where the crystal conducts best. With the transitions between bands, the lowest plasmon lies at 12.03 eV, where that polarisation's ε₁ rises through zero and ε₂, with the free electrons' part, is 0.19.", "For light polarised across c, the ε₂ of the transitions between bands is already over 1 at 0.3 eV, the lowest energy that is looked at, so no onset is given. A clear window, in which it stays under 1 just above the plasmon, is looked for only where the plasmon lies under 5 eV.", "The absorption of a small sphere of it in water has no strong, clear peak between 0.5 and 5 eV, but rises to 60 μm² per μm³ by 5 eV. The sphere's plasmon needs ε₁ near −3.5 and a small ε₂."]}, "run_times": {"this_property": ["r²SCAN single point with independent-particle optics (12 atoms, 196 k-points, 98-point k-mesh for the optics, 199 bands, k·p interpolation between the k-points): 2.7 min on 4 vCPUs (AMD EPYC)."]}}